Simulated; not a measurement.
{"formula": "Hf4MnBi2", "space_group": "I4/mcm", "property": "relaxed structure and formation energy", "method": {"name": "r²SCAN", "program": "our DFT code", "known_error": "On magnetic metals in our tests, it missed measured formation enthalpies by 0.08 eV per atom and volumes by 2% on average. Its competing phases and elements may have used any of our builds. Put on one zero, their energies agreed within 0.13 meV per atom in nine of ten, but about one magnetic run in fifty ended in another state."}, "notes": ["A learned potential took the relaxation's first steps, and DFT finished it. No distortion of lower symmetry was looked for, except any that an order of spins or orbitals brings, so the crystal may be unstable against one.", "The hull is built from a list of measured and predicted phases of these elements, in the same method. Most of those were relaxed by a learned potential and then loosely by DFT, which in a few left the potential's cell as it was.", "In our tests the cohesive energies of 22 transition metals missed by 0.4 eV per atom on average, and a compound carries its elements' errors in proportion.", "Without spin–orbit coupling, which lowers free atoms of Tl, Pb, Bi and Po, the cohesive energy is too high.", "The states at the Fermi level are averaged over about 0.1 eV.", "Our list of phases has no other structure of this formula, so none was compared.", "r²SCAN can give a metal moments that are too large, or that the real one lacks, and can choose the wrong order."], "structure": {"cell": {"a": 11.016, "c": 5.308}, "sites": [["Hf", "16k", 0.0814, 0.1951, 0], ["Mn", "4a", 0, 0, 0.25], ["Bi", "8h", 0.1398, 0.6398, 0]], "relaxed_in": "r²SCAN", "before_relaxation": {"source": "a calculated one, made by putting other elements into a structure from the Materials Project or the Crystallography Open Database and relaxing it with the learned potential PET-OMat", "space_group": "I4/mcm", "cell": {"a": 10.986, "c": 5.43}, "sites": [["Hf", "16k", 0.0816, 0.1917, 0], ["Mn", "4a", 0, 0, 0.25], ["Bi", "8h", 0.1365, 0.6365, 0]]}}, "values": {"formation_energy_eV_per_atom": -0.307, "energy_above_hull_meV_per_atom": 0, "cohesive_energy_eV_per_atom": 5.06, "band_gap_eV": 0.0, "states_at_fermi_level_per_eV_per_atom": 0.48, "unenhanced_sommerfeld_coefficient_mJ_per_K2_per_mol_of_atoms": 1.13, "density_g_per_cm3": 12.24, "volume_Å3_per_atom": 23.01, "magnetic_order": "antiferromagnetic", "kind_of_order_is_decided_in_this_method": true, "net_moment_μB_per_formula_unit": 0.0, "formation_energy_with_spin_orbit_eV_per_atom": -0.287, "band_gap_with_spin_orbit_eV": 0.0, "states_at_fermi_level_with_spin_orbit_per_eV_per_atom": 0.48, "dimensions_of_bonding": 3, "is_polar": false, "nearest_neighbours_Å": {"Mn–Mn": 2.65, "Hf–Mn": 2.68, "Hf–Bi": 3.04}, "neighbours": {"Hf": "2 Mn at 2.68 Å (59° apart), 4 Bi (1 at 3.04, 1 at 3.13 and 2 at 3.28 Å) and 7 Hf at 3.19 to 3.48 Å", "Mn": "2 Mn at 2.65 Å and 8 Hf at 2.68 Å", "Bi": "8 Hf (2 at 3.04, 2 at 3.13 and 4 at 3.28 Å)"}, "lowest_mixture_of_other_formulas": [{"formula": "Hf2Bi", "space_group": "C2/m", "share_of_atoms": 0.643, "formation_energy_eV_per_atom": -0.212, "structure_is_from": "the Materials Project"}, {"formula": "HfMn2", "space_group": "P6_3/mmc", "share_of_atoms": 0.214, "formation_energy_eV_per_atom": -0.192, "structure_is_from": "the Materials Project"}, {"formula": "HfBi", "space_group": "Cmcm", "share_of_atoms": 0.143, "formation_energy_eV_per_atom": -0.25, "structure_is_from": "the Materials Project"}], "energy_above_that_mixture_meV_per_atom": -94}, "notes_on_the_results": {"notes": ["The values with spin–orbit coupling rest on a further run, with no atom moved and the spins started along c. All the others leave it out. In our tests on six compounds, our DFT code and VASP differed by 0.01 eV per atom on average in the coupling's effect on the formation energy. The coupling's change in the states at the Fermi level is only rough, above all near a band's edge, since its tetrahedra aren't corrected for the bands' curvature.", "The formation energy is relative to hcp Hf, antiferromagnetic δ-Mn (lower in r²SCAN than its usual form) and rhombohedral Bi.", "The relaxed crystal is itself among the listed phases, one built by analogy with a form of Ti₄MnBi₂."]}, "run_times": {"relaxation_and_ground_state": ["Our DFT code, r²SCAN single point, 3 runs (14 atoms): from 25 s (160 k-points, light settings) to 55 s (160 k-points, spin-polarised, light settings) on 4 vCPUs (Intel Xeon), summing to 1.8 min.", "Our DFT code, r²SCAN single point, 12 runs (spin-polarised): from 10 s (14 atoms, 192 k-points, light settings) to 2.9 min (28 atoms, 96 k-points, light settings) on 16 vCPUs, summing to 9.6 min.", "Our DFT code, r²SCAN relaxation (14 atoms, 160 k-points, spin-polarised, 5 steps): 63 s on 16 vCPUs (Intel Xeon).", "Our DFT code, r²SCAN single point (14 atoms, 160 k-points, spin-polarised, light settings): 3.7 min on 4 vCPUs (Intel Xeon).", "Our DFT code, r²SCAN single point, 2 runs (28 atoms, 80 k-points, spin-polarised, light settings): 37 s to 3.1 min each on 16 vCPUs.", "Our DFT code, r²SCAN single point with band energies (28 atoms, 160 k-points, bands at 66 k-points, spin-polarised): 2.9 min on 16 vCPUs (Intel Xeon).", "Our DFT code, r²SCAN single point with density of states (28 atoms, 32 k-points, 256-point k-mesh for the density of states, spin-polarised): 65 s on 16 vCPUs (Intel Xeon).", "Our DFT code, r²SCAN+SOC single point with density of states (28 atoms, 32 k-points, 256-point k-mesh for the density of states): 5.9 min on 16 vCPUs (Intel Xeon).", "Together these used 6.8 vCPU-hours."]}}